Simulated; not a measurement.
{"formula": "LaF3", "space_group": "P6_3/mmc", "property": "Seebeck coefficient against doping and temperature", "of": {"carriers": "electrons"}, "method": {"name": "Boltzmann equation at a constant relaxation time, on r²SCAN's bands with spin–orbit coupling", "program": "The DFT code and BoltzTraP2 26.3.1", "known_error": "In our only tests with gaps over 1 eV in r²SCAN, on three oxides and TiCoSb, whose gaps reach 2.2 eV, it fell short of all 14 measured coefficients, typically by a third."}, "notes": ["BoltzTraP2 interpolated the bands from 100 k-points that symmetry leaves distinct, and misses further points near the edges by about 1 meV.", "Each mass is that of one parabolic band with as many electrons and the same conductivity or Seebeck coefficient.", "The values without an axis are for grains of all orientations side by side.", "While one sign of carrier conducts, the coefficient depends on how the relaxation time changes with energy, and not on its length. The second set of values has scattering in proportion to the density of states, which in doped crystals missed measurements by more, nearly always falling short, and sometimes had the wrong sign.", "Doping only moves the Fermi level in the static crystal's bands, which is crude at 10²¹ per cm³. Phonon drag and polarons are left out, and whether the crystal can be so doped or so heated isn't calculated.", "The remaining notes are on the crystal's structure and ground state.", "A real form can lie above another if it is made at high pressure or temperature. DFT can also misrank two forms, as r²SCAN puts rutile above anatase, and hcp Co above bcc.", "The gap of a halide in r²SCAN is typically 25 to 35% too narrow, by our tests."], "caution": "Some of these results are doubtful; see the notes after them.", "structure": {"cell": {"a": 4.159, "c": 7.341}, "sites": [["La", "2c", "1/3", "2/3", 0.25], ["F", "2b", 0, 0, 0.25], ["F", "4f", "1/3", "2/3", 0.58]], "relaxed_in": "r²SCAN", "starting_structure": "a calculated one from the Materials Project"}, "values": {"net_doping_per_cm3": [1e+18, 1e+19, 1e+20, 1e+21], "seebeck_coefficient_microvolt_per_K": {"300 K": [-861, -662, -464, -267], "600 K": [-938, -740, -541, -343], "900 K": [-968, -770, -572, -373]}, "seebeck_coefficient_with_scattering_by_density_of_states_microvolt_per_K": {"300 K": [-826, -627, -429, -230], "600 K": [-904, -705, -507, -308], "900 K": [-940, -741, -543, -344]}, "seebeck_coefficient_by_axis_microvolt_per_K": {"a": {"300 K": [-849, -651, -452, -254], "600 K": [-922, -724, -526, -327], "900 K": [-955, -757, -558, -359]}, "c": {"300 K": [-973, -775, -577, -378], "600 K": [-1002, -804, -606, -407], "900 K": [-1009, -810, -612, -413]}}, "conductivity_over_relaxation_time_1e18_per_ohm_m_s": {"300 K": [0.00047, 0.0047, 0.046, 0.43], "600 K": [0.00017, 0.0017, 0.017, 0.16], "900 K": [0.0001, 0.001, 0.01, 0.098]}, "conductivity_over_relaxation_time_by_axis_1e18_per_ohm_m_s": {"a": {"300 K": [0.00063, 0.0063, 0.063, 0.58], "600 K": [0.0002, 0.002, 0.02, 0.2], "900 K": [0.00011, 0.0011, 0.011, 0.11]}, "c": {"300 K": [0.00013, 0.0013, 0.013, 0.13], "600 K": [9.9e-05, 0.00099, 0.0099, 0.099], "900 K": [7.5e-05, 0.00075, 0.0075, 0.074]}}, "fermi_level_above_the_conduction_band_bottom_eV": {"300 K": [-0.22, -0.17, -0.1, -0.04], "600 K": [-0.51, -0.39, -0.27, -0.15], "900 K": [-0.8, -0.62, -0.44, -0.27]}, "conductivity_mass_in_electron_masses": {"300 K": [60, 60, 61, 65], "600 K": [170, 170, 170, 170], "900 K": [280, 280, 280, 290]}, "seebeck_mass_in_electron_masses": {"300 K": [17, 17, 17, 17], "600 K": [16, 16, 16, 15], "900 K": [13, 13, 13, 13]}, "highest_power_factor_over_relaxation_time_1e10_W_per_m_K2_s": {"300 K": 3.1, "600 K": 1.9, "900 K": 1.4}, "doping_at_that_power_factor_per_cm3": {"300 K": 1e+21, "600 K": 1e+21, "900 K": 1e+21}, "seebeck_coefficient_at_that_power_factor_microvolt_per_K": {"300 K": -267, "600 K": -343, "900 K": -373}, "gap_of_these_bands_eV": 6.67}, "ground_state": {"method": "r²SCAN", "program": "dft", "energy_above_hull_meV_per_atom": 19, "magnetic_order": "none"}, "notes_on_the_results": {"notes": ["The electrons are so heavy that they may hop rather than move in bands, which the calculation assumes.", "The bands have a gap of 6.67 eV, against a gap of 6.76 eV without spin–orbit coupling. r²SCAN puts empty f bands too low and filled ones too high, so these results would be unreliable if the narrow f bands of La lay near a band edge, which this calculation doesn't tell.", "Within 0.3 eV of their bottom, the conduction bands have minima at K (2 valleys), at M (one valley, 0.06 eV higher), at H (2 valleys, 0.07 eV higher), at L (one valley, 0.11 eV higher) and further off at other points. Valleys with a barrier of under 15 meV between them count as one.", "The highest power factor is sought among the dopings of 10¹⁷ to 10²¹ per cm³ that give the coefficient the carriers' own sign, and leave the Fermi level within 0.5 eV of the gap. At 300, 600 and 900 K it is still rising at one of those limits.", "The remaining notes are on the crystal's structure and ground state.", "The crystal lies 19 meV per atom above another structure of this formula, a measured one (COD 9017319) in space group P-3c1."]}, "run_times": {"this_property": ["r²SCAN+SOC single point with band energies, 2 runs (8 atoms, 108 k-points): 6 s (bands at 36 k-points) and 7 s (bands at 94 k-points) on 16 vCPUs (AMD EPYC).", "r²SCAN+SOC single point with band energies (8 atoms, 108 k-points, bands at 10 k-points): 10 s on 4 vCPUs (AMD EPYC).", "BoltzTraP2, band interpolation and Boltzmann transport (8 atoms, 16 bands, 100 irreducible k-points): 10 s on 4 vCPUs (AMD EPYC).", "BoltzTraP2, band interpolation and search for valleys (8 atoms, 16 bands, 100 irreducible k-points): 4 s on 4 vCPUs (AMD EPYC).", "Together these used 5.1 vCPU-minutes."]}}